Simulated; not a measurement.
{"formula": "K2TiMo3O12", "space_group": "R-3m", "property": "electric field gradients and quadrupole couplings", "method": {"name": "r²SCAN", "program": "dft", "known_error": "In our tests on 74 crystals, 83 quadrupole couplings of various elements lay typically 10% from the measured ones, and within 25% four times in five, though small ones can be far off."}, "notes": ["The gradients are for atoms at rest. Vzz is the tensor's principal value of largest size. A coupling is the size of eQVzz/h, for the isotope's tabulated quadrupole moment Q (Stone, IAEA, INDC(NDS)-0833, 2021). A site's number counts its element's sites in the structure's order.", "The remaining notes are on the crystal's structure and ground state.", "The gap in r²SCAN is typically 20 to 30% too narrow, by our tests."], "values": {"sites": {"K": {"Vzz_1e21_V_per_m2": -0.061, "asymmetry": 0.0, "isotope": "39K", "quadrupole_coupling_size_MHz": 0.089, "highest_NQR_line_MHz": 0.044}, "Ti": {"Vzz_1e21_V_per_m2": -0.87, "asymmetry": 0.0, "Vzz_axis": "along c", "isotope": "49Ti", "quadrupole_coupling_size_MHz": 5.2, "highest_NQR_line_MHz": 1.11}, "Mo": {"Vzz_1e21_V_per_m2": -11.6, "asymmetry": 0.37, "isotope": "95Mo", "quadrupole_coupling_size_MHz": 6.18, "highest_NQR_line_MHz": 1.81}, "O1": {"Vzz_1e21_V_per_m2": -3.4, "asymmetry": 0.4, "isotope": "17O", "quadrupole_coupling_size_MHz": 2.1, "highest_NQR_line_MHz": 0.613}, "O2": {"Vzz_1e21_V_per_m2": -0.89, "asymmetry": 0.38, "isotope": "17O", "quadrupole_coupling_size_MHz": 0.552, "highest_NQR_line_MHz": 0.161}}}, "structure": {"cell": {"a": 7.263, "c": 17.538}, "sites": [["K", "6c", 0, 0, 0.3483], ["Ti", "3a", 0, 0, 0], ["Mo", "9d", 0.5, 0, 0.5], ["O", "18h", 0.1223, 0.8777, 0.1888], ["O", "18h", 0.125, 0.875, 0.9354]], "relaxed_in": "r²SCAN", "starting_structure": "a calculated one from the Alexandria database"}, "ground_state": {"method": "r²SCAN", "program": "dft", "energy_above_hull_meV_per_atom": 82, "magnetic_order": "none"}, "run_times": {"this_property": ["r²SCAN single point with electric field gradients (18 atoms, 175 k-points): 15 s on 4 vCPUs (Intel Xeon)."]}}